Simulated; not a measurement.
{"formula": "Na2Tl", "space_group": "C222_1", "property": "electric field gradients and quadrupole couplings", "method": {"name": "r²SCAN", "program": "dft", "known_error": "In our tests on 74 crystals, 83 quadrupole couplings of various elements lay typically 10% from the measured ones, and within 25% four times in five, though small ones can be far off."}, "notes": ["The gradients are for atoms at rest. Vzz is the tensor's principal value of largest size. A coupling is the size of eQVzz/h, for the isotope's tabulated quadrupole moment Q (Stone, IAEA, INDC(NDS)-0833, 2021). A site's number counts its element's sites in the structure's order.", "Spin–orbit coupling is left out, which can move the gradients at and beside Tl. In our tests it moved some heavy elements' by next to nothing, and Bi's in Bi₂Se₃ by over half.", "We haven't compared a gradient at Tl1 and Tl2 with measurement, so the known error doesn't cover it."], "caution": "Some of these results are doubtful; see the notes after them.", "values": {"sites": {"Na1": {"Vzz_1e21_V_per_m2": -1.19, "asymmetry": 0.09, "Vzz_axis": "at 79° to its shortest bond (to Na)", "isotope": "23Na", "quadrupole_coupling_size_MHz": 3.0, "highest_NQR_line_MHz": 1.5}, "Na2": {"Vzz_1e21_V_per_m2": 0.58, "asymmetry": 0.75, "Vzz_axis": "at 88° to its shortest bond (to Tl)", "isotope": "23Na", "quadrupole_coupling_size_MHz": 1.46, "highest_NQR_line_MHz": 0.796}, "Na3": {"Vzz_1e21_V_per_m2": -0.89, "asymmetry": 0.57, "Vzz_axis": "towards a neighbouring Tl", "isotope": "23Na", "quadrupole_coupling_size_MHz": 2.25, "highest_NQR_line_MHz": 1.18}, "Na4": {"Vzz_1e21_V_per_m2": -0.62, "asymmetry": 0.74, "Vzz_axis": "at 38° to its shortest bond (to Tl)", "isotope": "23Na", "quadrupole_coupling_size_MHz": 1.55, "highest_NQR_line_MHz": 0.842}, "Na5": {"Vzz_1e21_V_per_m2": 0.65, "asymmetry": 0.75, "Vzz_axis": "at 79° to its shortest bond (to Tl)", "isotope": "23Na", "quadrupole_coupling_size_MHz": 1.63, "highest_NQR_line_MHz": 0.888}, "Tl1": {"Vzz_1e21_V_per_m2": 7.73, "asymmetry": 0.14}, "Tl2": {"Vzz_1e21_V_per_m2": 8.2, "asymmetry": 0.99}}}, "structure": {"cell": {"a": 8.842, "b": 13.895, "c": 11.608}, "sites": [["Na", "4a", 0.0933, 0, 0], ["Na", "4b", 0, 0.5689, 0.25], ["Na", "8c", 0.0876, 0.3654, 0.4174], ["Na", "8c", 0.1995, 0.2038, 0.1707], ["Na", "8c", 0.2196, 0.1225, 0.4585], ["Tl", "8c", 0.0492, 0.2161, 0.8833], ["Tl", "8c", 0.1784, 0.0483, 0.7233]], "relaxed_in": "r²SCAN", "starting_structure": "a measured one from the Crystallography Open Database"}, "ground_state": {"method": "r²SCAN", "program": "dft", "energy_above_hull_meV_per_atom": 0, "magnetic_order": "none"}, "notes_on_the_results": {"notes": ["At Tl1 and Tl2, a coarser mesh of k-points may change the gradient by up to a quarter, or by 0.04 × 10²¹ V/m² where it is small.", "Where the asymmetry is near 1, Vzz's sign and axis say little."]}, "run_times": {"this_property": ["r²SCAN single point with electric field gradients, 2 runs (24 atoms): 41 s (144 k-points) and 55 s (288 k-points) on 16 vCPUs (AMD EPYC)."]}}